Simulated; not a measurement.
{"series": "A free film of cubic (Fm-3m) HfO2 with (100) faces, at its crystal's own lattice, bare", "what_changes": "the thickness", "about": "These values are gathered from the members' own records, and the series may have further members that aren't given here. A pair of members is compared in the methods that have both. The methods disagree on it if two put it in opposite orders, each by more than any stated margin, and it's otherwise too close to tell if one is within that margin. Signs are counted likewise. A percentage is null where the mean size is within the margin. Agreement between methods doesn't show that they're right.", "quantities": [{"quantity": "the mean surface energy of its two faces, in J/m²", "methods_and_checks": ["Single points, in VASP unless another code is named, on r²SCAN+rVV10 structures that the learned potential PET-MAD searched, at 0 K with static nuclei. One-shot HSE06 is HSE06's energy and levels on r²SCAN+rVV10's orbitals, without self-consistency. r²SCAN+rVV10's bare surface energies, as means over Wulff shapes, against 17 measured on oxides, nearly all by calorimetry on powders: 28% off on average (our mark is 25%), and 7 are too large in size; the changes between them are 79% off (mark 50%), and 37 of 49 go the right way. This missed our marks. The measurements disagree too: monoclinic ZrO2 has 3.45 J/m² by its heat of solution (Radha et al., 2009), and 1.93 by that of adsorbing water (Drazin and Castro, 2015). r²SCAN+rVV10's shifts of the outer atoms, against 18 from diffraction on TiO2, Al2O3, MgO and ZnO: 64% off on average (our mark is 40%), and 12 are too large in size; 16 of 18 have the right sign. This missed our marks. A search with twice the effort, from another seed, found a lower form, by over 0.02 J/m², in 0 of 40 bare films that keep their phase. The largest gain was 0.00 J/m², or 0% of their mean surface energy. The records give the forms so found, but a film with no such start may have missed as much."], "members": [{"member": "2 layers", "note": "It keeps its phase only while its symmetry is held.", "r²SCAN+rVV10": 3.324, "r²SCAN": 3.063, "PBEsol": 2.934, "LDA": 3.271, "one-shot HSE06": 2.95, "HSE06": 2.945}, {"member": "4 layers", "note": "It has left its phase, as it was cut."}, {"member": "5 layers", "note": "It keeps its phase only while its symmetry is held.", "r²SCAN+rVV10": 2.194, "r²SCAN": 1.897, "PBEsol": 1.837, "LDA": 2.17, "one-shot HSE06": 1.77, "HSE06": 1.765}, {"member": "6 layers", "note": "It keeps its phase only while its symmetry is held.", "r²SCAN+rVV10": 2.968, "r²SCAN": 2.68, "PBEsol": 2.511, "LDA": 2.75, "one-shot HSE06": 2.511, "HSE06": 2.504}, {"member": "8 layers", "note": "It keeps its phase only while its symmetry is held.", "r²SCAN+rVV10": 2.977, "r²SCAN": 2.689, "PBEsol": 2.519, "LDA": 2.758, "one-shot HSE06": 2.521, "HSE06": 2.513}], "agreement": {"margin": 0.02, "all methods": {"on_each_member's_sign": {"agree": 4, "disagree": 0}, "on_each_pair's_order": {"agree": 5, "disagree": 0, "too_close_to_tell": 1}}, "r²SCAN against r²SCAN+rVV10": {"on_each_member's_sign": {"agree": 4, "disagree": 0}, "on_each_pair's_order": {"agree": 5, "disagree": 0, "too_close_to_tell": 1}, "mean_difference": -0.283, "mean_absolute_difference_as_percent_of_the_mean_size": 9.9, "mean_absolute_difference_in_changes_between_members_as_percent_of_their_mean_size": 3.2}, "PBEsol against r²SCAN+rVV10": {"on_each_member's_sign": {"agree": 4, "disagree": 0}, "on_each_pair's_order": {"agree": 5, "disagree": 0, "too_close_to_tell": 1}, "mean_difference": -0.415, "mean_absolute_difference_as_percent_of_the_mean_size": 14.5, "mean_absolute_difference_in_changes_between_members_as_percent_of_their_mean_size": 10.9}, "LDA against r²SCAN+rVV10": {"on_each_member's_sign": {"agree": 4, "disagree": 0}, "on_each_pair's_order": {"agree": 5, "disagree": 0, "too_close_to_tell": 1}, "mean_difference": -0.128, "mean_absolute_difference_as_percent_of_the_mean_size": 4.5, "mean_absolute_difference_in_changes_between_members_as_percent_of_their_mean_size": 22.1}, "one-shot HSE06 against r²SCAN+rVV10": {"on_each_member's_sign": {"agree": 4, "disagree": 0}, "on_each_pair's_order": {"agree": 5, "disagree": 0, "too_close_to_tell": 1}, "mean_difference": -0.428, "mean_absolute_difference_as_percent_of_the_mean_size": 14.9, "mean_absolute_difference_in_changes_between_members_as_percent_of_their_mean_size": 8.3}, "HSE06 against r²SCAN+rVV10": {"on_each_member's_sign": {"agree": 4, "disagree": 0}, "on_each_pair's_order": {"agree": 5, "disagree": 0, "too_close_to_tell": 1}, "mean_difference": -0.434, "mean_absolute_difference_as_percent_of_the_mean_size": 15.1, "mean_absolute_difference_in_changes_between_members_as_percent_of_their_mean_size": 8.5}}}, {"quantity": "the film's energy over the compound's usual crystal, in meV per cation", "methods_and_checks": ["Single points, in VASP unless another code is named, on r²SCAN+rVV10 structures that the learned potential PET-MAD searched, at 0 K with static nuclei. One-shot HSE06 is HSE06's energy and levels on r²SCAN+rVV10's orbitals, without self-consistency. r²SCAN+rVV10's bare surface energies, as means over Wulff shapes, against 17 measured on oxides, nearly all by calorimetry on powders: 28% off on average (our mark is 25%), and 7 are too large in size; the changes between them are 79% off (mark 50%), and 37 of 49 go the right way. This missed our marks. The measurements disagree too: monoclinic ZrO2 has 3.45 J/m² by its heat of solution (Radha et al., 2009), and 1.93 by that of adsorbing water (Drazin and Castro, 2015). r²SCAN+rVV10's shifts of the outer atoms, against 18 from diffraction on TiO2, Al2O3, MgO and ZnO: 64% off on average (our mark is 40%), and 12 are too large in size; 16 of 18 have the right sign. This missed our marks. A search with twice the effort, from another seed, found a lower form, by over 0.02 J/m², in 0 of 40 bare films that keep their phase. The largest gain was 0.00 J/m², or 0% of their mean surface energy. The records give the forms so found, but a film with no such start may have missed as much."], "members": [{"member": "2 layers", "note": "It keeps its phase only while its symmetry is held.", "r²SCAN+rVV10": 2838.0, "r²SCAN": 2661.0, "PBEsol": 2529.1, "LDA": 2758.4, "one-shot HSE06": 2576.3, "HSE06": 2571.6}, {"member": "4 layers", "note": "It has left its phase, as it was cut.", "r²SCAN+rVV10": 792.0, "r²SCAN": 693.4, "PBEsol": 665.8, "LDA": 764.4, "one-shot HSE06": 632.8, "HSE06": 630.3}, {"member": "5 layers", "note": "It keeps its phase only while its symmetry is held.", "r²SCAN+rVV10": 898.8, "r²SCAN": 834.7, "PBEsol": 785.8, "LDA": 853.9, "one-shot HSE06": 799.4, "HSE06": 796.8}, {"member": "6 layers", "note": "It keeps its phase only while its symmetry is held.", "r²SCAN+rVV10": 987.3, "r²SCAN": 941.4, "PBEsol": 866.8, "LDA": 892.6, "one-shot HSE06": 901.7, "HSE06": 898.8}, {"member": "8 layers", "note": "It keeps its phase only while its symmetry is held.", "r²SCAN+rVV10": 793.1, "r²SCAN": 766.2, "PBEsol": 702.6, "LDA": 712.5, "one-shot HSE06": 737.6, "HSE06": 735.1}], "agreement": {"margin": 3.0, "all methods": {"on_each_member's_sign": {"agree": 5, "disagree": 0}, "on_each_pair's_order": {"agree": 9, "disagree": 1}}, "r²SCAN against r²SCAN+rVV10": {"on_each_member's_sign": {"agree": 5, "disagree": 0}, "on_each_pair's_order": {"agree": 9, "disagree": 0, "too_close_to_tell": 1}, "mean_difference": -82.5, "mean_absolute_difference_as_percent_of_the_mean_size": 6.5, "mean_absolute_difference_in_changes_between_members_as_percent_of_their_mean_size": 8.2}, "PBEsol against r²SCAN+rVV10": {"on_each_member's_sign": {"agree": 5, "disagree": 0}, "on_each_pair's_order": {"agree": 9, "disagree": 0, "too_close_to_tell": 1}, "mean_difference": -152.0, "mean_absolute_difference_as_percent_of_the_mean_size": 12.0, "mean_absolute_difference_in_changes_between_members_as_percent_of_their_mean_size": 10.5}, "LDA against r²SCAN+rVV10": {"on_each_member's_sign": {"agree": 5, "disagree": 0}, "on_each_pair's_order": {"agree": 9, "disagree": 0, "too_close_to_tell": 1}, "mean_difference": -65.5, "mean_absolute_difference_as_percent_of_the_mean_size": 5.2, "mean_absolute_difference_in_changes_between_members_as_percent_of_their_mean_size": 4.0}, "one-shot HSE06 against r²SCAN+rVV10": {"on_each_member's_sign": {"agree": 5, "disagree": 0}, "on_each_pair's_order": {"agree": 9, "disagree": 0, "too_close_to_tell": 1}, "mean_difference": -132.0, "mean_absolute_difference_as_percent_of_the_mean_size": 10.5, "mean_absolute_difference_in_changes_between_members_as_percent_of_their_mean_size": 11.3}, "HSE06 against r²SCAN+rVV10": {"on_each_member's_sign": {"agree": 5, "disagree": 0}, "on_each_pair's_order": {"agree": 9, "disagree": 0, "too_close_to_tell": 1}, "mean_difference": -135.0, "mean_absolute_difference_as_percent_of_the_mean_size": 10.7, "mean_absolute_difference_in_changes_between_members_as_percent_of_their_mean_size": 11.4}}}, {"quantity": "the film's gap, in eV", "methods_and_checks": ["Single points, in VASP unless another code is named, on r²SCAN+rVV10 structures that the learned potential PET-MAD searched, at 0 K with static nuclei. One-shot HSE06 is HSE06's energy and levels on r²SCAN+rVV10's orbitals, without self-consistency. The crystals' ionisation energies in HSE06, one-shot or self-consistent, against 9 from photoemission on oxides and GaN: 7% off on average (our mark is 10%), and 3 are too large in size; the changes between them are 71% off (mark 50%), and 24 of 27 go the right way. This missed our marks. A search with twice the effort, from another seed, found a lower form, by over 0.02 J/m², in 0 of 40 bare films that keep their phase. The largest gain was 0.00 J/m², or 0% of their mean surface energy. The records give the forms so found, but a film with no such start may have missed as much. One-shot gaps are wider than self-consistent ones by 10% in TiO2, 32% in CeO2, and within 5% of them in our other compounds that had both."], "members": [{"member": "2 layers", "note": "It keeps its phase only while its symmetry is held.", "r²SCAN+rVV10": 1.14, "one-shot HSE06": 2.31, "HSE06": 2.17}, {"member": "4 layers", "note": "It has left its phase, as it was cut.", "r²SCAN+rVV10": 4.27, "one-shot HSE06": 5.49, "HSE06": 5.37}, {"member": "5 layers", "note": "It keeps its phase only while its symmetry is held.", "r²SCAN+rVV10": 3.81, "one-shot HSE06": 5.05, "HSE06": 4.98}, {"member": "6 layers", "note": "It keeps its phase only while its symmetry is held.", "r²SCAN+rVV10": 2.52, "one-shot HSE06": 3.69, "HSE06": 3.57}, {"member": "8 layers", "note": "It keeps its phase only while its symmetry is held.", "r²SCAN+rVV10": 2.54, "one-shot HSE06": 3.71, "HSE06": 3.59}], "agreement": {"margin": 0.05, "all methods": {"on_each_member's_sign": {"agree": 5, "disagree": 0}, "on_each_pair's_order": {"agree": 9, "disagree": 0, "too_close_to_tell": 1}}, "one-shot HSE06 against r²SCAN+rVV10": {"on_each_member's_sign": {"agree": 5, "disagree": 0}, "on_each_pair's_order": {"agree": 9, "disagree": 0, "too_close_to_tell": 1}, "mean_difference": 1.19, "mean_absolute_difference_as_percent_of_the_mean_size": 41.8, "mean_absolute_difference_in_changes_between_members_as_percent_of_their_mean_size": 2.5}, "HSE06 against r²SCAN+rVV10": {"on_each_member's_sign": {"agree": 5, "disagree": 0}, "on_each_pair's_order": {"agree": 9, "disagree": 0, "too_close_to_tell": 1}, "mean_difference": 1.08, "mean_absolute_difference_as_percent_of_the_mean_size": 37.8, "mean_absolute_difference_in_changes_between_members_as_percent_of_their_mean_size": 4.4}}}, {"quantity": "the crystal's ionisation energy through the film's faces, as their mean, in eV", "methods_and_checks": ["Single points, in VASP unless another code is named, on r²SCAN+rVV10 structures that the learned potential PET-MAD searched, at 0 K with static nuclei. One-shot HSE06 is HSE06's energy and levels on r²SCAN+rVV10's orbitals, without self-consistency. The crystals' ionisation energies in HSE06, one-shot or self-consistent, against 9 from photoemission on oxides and GaN: 7% off on average (our mark is 10%), and 3 are too large in size; the changes between them are 71% off (mark 50%), and 24 of 27 go the right way. This missed our marks. A search with twice the effort, from another seed, found a lower form, by over 0.02 J/m², in 0 of 40 bare films that keep their phase. The largest gain was 0.00 J/m², or 0% of their mean surface energy. The records give the forms so found, but a film with no such start may have missed as much. One-shot gaps are wider than self-consistent ones by 10% in TiO2, 32% in CeO2, and within 5% of them in our other compounds that had both."], "members": [{"member": "2 layers", "note": "It keeps its phase only while its symmetry is held.", "r²SCAN+rVV10": 8.66, "one-shot HSE06": 9.36, "HSE06": 9.43}, {"member": "4 layers", "note": "It has left its phase, as it was cut."}, {"member": "5 layers", "note": "It keeps its phase only while its symmetry is held.", "r²SCAN+rVV10": 8.06, "one-shot HSE06": 8.76, "HSE06": 8.81}, {"member": "6 layers", "note": "It keeps its phase only while its symmetry is held.", "r²SCAN+rVV10": 8.12, "one-shot HSE06": 8.82, "HSE06": 8.86}, {"member": "8 layers", "note": "It keeps its phase only while its symmetry is held.", "r²SCAN+rVV10": 8.14, "one-shot HSE06": 8.84, "HSE06": 8.88}], "agreement": {"margin": 0.05, "all methods": {"on_each_member's_sign": {"agree": 4, "disagree": 0}, "on_each_pair's_order": {"agree": 4, "disagree": 0, "too_close_to_tell": 2}}, "one-shot HSE06 against r²SCAN+rVV10": {"on_each_member's_sign": {"agree": 4, "disagree": 0}, "on_each_pair's_order": {"agree": 5, "disagree": 0, "too_close_to_tell": 1}, "mean_difference": 0.7, "mean_absolute_difference_as_percent_of_the_mean_size": 8.5, "mean_absolute_difference_in_changes_between_members_as_percent_of_their_mean_size": 0.0}, "HSE06 against r²SCAN+rVV10": {"on_each_member's_sign": {"agree": 4, "disagree": 0}, "on_each_pair's_order": {"agree": 4, "disagree": 0, "too_close_to_tell": 2}, "mean_difference": 0.75, "mean_absolute_difference_as_percent_of_the_mean_size": 9.1, "mean_absolute_difference_in_changes_between_members_as_percent_of_their_mean_size": 5.5}}}, {"quantity": "the mean surface stress, in N/m", "methods_and_checks": ["Single points, in VASP unless another code is named, on r²SCAN+rVV10 structures that the learned potential PET-MAD searched, at 0 K with static nuclei. One-shot HSE06 is HSE06's energy and levels on r²SCAN+rVV10's orbitals, without self-consistency. It hasn't been checked against measurements. A search with twice the effort, from another seed, found a lower form, by over 0.02 J/m², in 0 of 40 bare films that keep their phase. The largest gain was 0.00 J/m², or 0% of their mean surface energy. The records give the forms so found, but a film with no such start may have missed as much."], "members": [{"member": "2 layers", "note": "It keeps its phase only while its symmetry is held.", "r²SCAN+rVV10": 5.37}, {"member": "4 layers", "note": "It has left its phase, as it was cut."}, {"member": "5 layers", "note": "It keeps its phase only while its symmetry is held.", "r²SCAN+rVV10": 3.79}, {"member": "6 layers", "note": "It keeps its phase only while its symmetry is held.", "r²SCAN+rVV10": -4.14}, {"member": "8 layers", "note": "It keeps its phase only while its symmetry is held.", "r²SCAN+rVV10": -4.01}]}]}